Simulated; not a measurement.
{"fragment": "CCHCHCC(C)O", "formula": "C6H2O", "face": "Ir(211)", "about": "Part of a network of reactions for the thermal atomic layer deposition of Ir on itself. The slab was cut from the crystal at rev-vdW-DF2's lattice (a = 3.859 Å), and is 8.5 Å thick, with its lowest 50% of atoms held. It has (111) terraces three atoms wide, between (100) steps. In rev-vdW-DF2's tests of this slab with Cl, CO and an adatom, a finer k-mesh than the energies' moved an energy of adsorption by up to 0.008 eV (0.4%), a wider cell (where the site was the same) by 0.009 eV (0.5%), and more held layers by 0.02 eV (1.2%), where the percentages are of those energies' mean size.", "method": "Plane-wave PAW DFT. rev-vdW-DF2 made the structures and vibrations, from starts that learned potentials proposed, and r²SCAN+rVV10, optB88-vdW and RPBE are single points on those structures. optB88-vdW is close kin to rev-vdW-DF2, so their agreement shows little, and RPBE has no dispersion, so it binds large fragments too weakly. A star marks what is adsorbed. Each fragment is alone in its cell on a clean face, where a film that grows is crowded and rough. Energies are electronic, with no zero-point energy unless they say so. The slab is Ir72, with its lowest 36 atoms held, in a cell of 1.09 nm² by 25 Å, with a dipole correction. Its k-mesh is 2×2 shifted for structures and 3×3 shifted for energies, which are extrapolated from a Gaussian smearing of 0.2 eV. Each energy had a search for lower electronic states. rev-vdW-DF2's also tested for a magnet, and the other methods have spin only where it found one. Free molecules and solids were relaxed in rev-vdW-DF2 too, in cells and meshes of their own, and each method has one cutoff for them and the slab. Atoms count as bonded within 1.22 times the sum of their covalent radii plus 0.1 Å, and hollows of different stacking aren't told apart. Wavenumbers are with the slab held still, so by the reduced mass the stretch of a bond to one of its atoms is too low, by up to about half where that atom is much the lighter.", "search": "The learned potential PET-MAD relaxed 112 starts, which were made by docking it at random sites. It then tried 96 changes to the lowest. Another learned potential relaxed 144 more starts. DFT relaxed 5 of the proposed structures.", "known_errors": ["Against 9 binding energies of H, O and small molecules on Ru, Rh and Ir, derived from measurements, the mean absolute error was 0.33 eV (29% of the mean size) in rev-vdW-DF2, 0.49 (43%) in r²SCAN+rVV10, 0.33 (29%) in optB88-vdW and 0.29 (25%) in RPBE. In rev-vdW-DF2, all of them were too strong. RPBE's error is mostly that of NH₃ and two alkanes, which it binds too weakly or not at all. In rev-vdW-DF2, 7 differences between them of over 0.2 eV (0.61 on average) were 25% off, and 100% had the right sign. So rev-vdW-DF2 missed our pass mark (0.2 eV and 25%, with differences under 50% off and 85% right in sign). Trends between faces are barely tested. No measured case had a halogen, a precursor or a large ligand, or was on Mo or a compound.", "A random 75 early fragments were searched again, about three times as hard and from another seed. In rev-vdW-DF2 that found a state over 0.1 eV lower (3% of a mean formation energy) in 6 of them, by at most 0.8 eV. The larger ones among them had had about 50 to 65 starts on PET-MAD, where later ones have 112."], "first_starts_that_became_something_else_on_PET-MAD": {"cyclo[C(O)CCCHCHC]*": 3, "CCHCHCCCO*": 3, "cyclo[C(CHCHC)C(O)C]*": 1, "cyclo[C(C)CCHCHC]* + O*": 1, "others": 4}, "formation_energy_eV": {"reaction": "6 CH4(g) + H2O(g) → CCHCHCC(C)O* + 12 H2(g)", "rev-vdW-DF2": 6.61, "r²SCAN+rVV10": 7.3, "optB88-vdW": 6.74, "RPBE": 8.69, "range": "2.08 eV, 28% of their mean size (0.69 eV without RPBE)", "signs": "agree"}, "in_rev-vdW-DF2": {"bonded": "C to 3 Ir (×2); C to 1 Ir (×3)", "bonds_to_the_slab_Å": {"C1–Ir(s)": [1.96, 2.03, 2.17], "C2–Ir(s)": [2.17], "C4–Ir(s)": [2.3], "C6–Ir(s)": [2.01], "C8–Ir(s)": [2.02, 2.02, 2.04]}, "own_bonds_Å": {"C1–C2": 1.44, "C2–H3": 1.09, "C2–C4": 1.44, "C4–H5": 1.09, "C4–C6": 1.43, "C6–C7": 1.51, "C7–C8": 1.5, "C7–O9": 1.22}, "bader_charge_e": -0.89, "bader_charges_e": {"C1": -0.35, "C2": -0.06, "H3": 0.1, "C4": -0.05, "H5": 0.1, "C6": -0.18, "C7": 1.01, "C8": -0.39, "O9": -1.05}, "work_function_eV": {"clean": 5.53, "with_it": 5.41}, "d_band_centre_of_the_bonded_atoms_when_clean_eV": -2.14, "largest_move_of_a_slab_atom_Å": 0.23, "wavenumbers_cm-1": "71 159 233 273 313 340 366 449 472 482 506 595 669 732 756 816 869 943 1015 1062 1121 1202 1300 1353 1615 3095 3113", "poses_and_their_eV_above_it_on_the_structures_mesh": [["C to 3 Ir (×2); C to 1 Ir (×3)", 0.0], ["C to 3 Ir (×2); C to 1 Ir (×2); C to 2 Ir", 0.14], ["C to 3 Ir; C to 1 Ir (×2); C to 4 Ir", 0.2], ["C to 2 Ir; C to 1 Ir (×2); C to 4 Ir", 0.26]], "structure_Å": "C1 0.00 0.00 0.96; C2 -0.37 0.90 2.02; H3 -1.29 0.85 2.60; C4 0.67 1.88 2.20; H5 0.60 2.71 2.90; C6 1.84 1.63 1.42; C7 3.11 2.44 1.58; C8 3.81 2.73 0.28; O9 3.51 2.76 2.68; Ir(s) -0.75 -0.82 -0.66; Ir(s) -0.35 1.98 0.13; Ir(s) 1.85 0.09 0.13; Ir(s) 3.18 1.83 -1.41; Ir(s) 5.66 2.71 -0.58; Ir(s) 3.52 4.50 -0.64"}, "run_times": ["a search for a fragment's poses with the learned potential PET-MAD (81 atoms): 847 s on 16 vCPUs (Intel Xeon).", "relaxations with a learned potential, and not DFT (81 atoms): 31 s on one shared H100.", "rev-vdW-DF2 relaxation of a slab, 6 runs (72 to 81 atoms): 37 to 163 s each on 16 vCPUs (AMD EPYC, Intel Xeon).", "rev-vdW-DF2 single point on a slab, with a search for lower electronic states, 3 runs (72 to 81 atoms): 23 to 1,469 s each on 16 vCPUs (AMD EPYC, Intel Xeon).", "r²SCAN+rVV10 single point on a slab, with a search for lower electronic states, 2 runs (72 to 81 atoms): 120 to 185 s each on 16 vCPUs (AMD EPYC).", "optB88-vdW single point on a slab, with a search for lower electronic states, 2 runs (72 to 81 atoms): 48 to 240 s each on 16 vCPUs (AMD EPYC, Intel Xeon).", "RPBE single point on a slab, with a search for lower electronic states, 2 runs (72 to 81 atoms): 37 to 136 s each on 16 vCPUs (AMD EPYC).", "rev-vdW-DF2 force constants of an adsorbate by finite differences in the DFT code, 2 runs (81 atoms): 1,021 to 1,123 s each on 16 vCPUs (Intel Xeon)."]}